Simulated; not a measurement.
{"formula": "BP", "space_group": "F-43m", "property": "point defect", "of": {"defect": "interstitial Cu"}, "method": {"name": "r²SCAN supercell at one k-point, searched from several starting structures in PBEsol, corrected for its size, and set against HSE06's band edges, with the energies of the states that are stable or nearly so from a larger supercell of 128 atoms", "program": "VASP 6.6.1, with our DFT code for the band edges and the permittivity, and pydefect 0.10.1 for the correction", "known_error": "This sort of defect wasn't checked systematically, but donors' levels deeper than 0.1 eV were 0.4 eV from measured ones on average, and anion vacancies' 0.6 eV; formation energies were 0.5 eV off for Schottky and Frenkel pairs, nearly all in halides, and a like calculation of neutral oxygen vacancies was 0.8 eV off; those tests had no larger supercell."}, "notes": ["Charges from +3 to −1 were calculated, in a supercell of 54 atoms whose images lie 9.6 Å apart. There, at one mean-value k-point, away from Γ, VASP relaxed eleven defect structures with PBEsol, and then, with r²SCAN, the best at each charge that the defect held. A relaxation stops, often at its first step in the second functional, once it is predicted to gain under 4 meV more in the first or 8 meV in the second, and that gain is counted. One that runs out of steps may have up to 50 meV left. The size correction (after Kumagai and Oba) uses a static permittivity of 8.8.", "Where Cu has a partly filled d or f shell, its levels are less sure, since r²SCAN misplaces such a shell.", "Only the nearest neighbours are listed, so longer bonds may be left out.", "The remaining notes are on the crystal's structure and ground state.", "The gap in r²SCAN is typically 20 to 30% too narrow, by our tests."], "values": {"host_band_gap_eV": 1.96, "stable_charges": [1, 0], "transition_levels": [{"charges": "+1/0", "above_valence_band_eV": 1.91, "below_conduction_band_eV": 0.05, "kind": "shallow donor"}], "formation_energy_with_fermi_level_at_valence_band_top_eV": {"+1": 3.02, "0": 4.93}, "formation_energy_with_fermi_level_in_mid_gap_eV": 4.0, "growth_for_these_energies": {"favours_the_defect": "most", "chemical_potentials_from_elements_at_0_K_eV": {"Cu": 0.0}, "in_equilibrium_with": ["elemental Cu"]}}, "structure": {"cell": {"a": 4.537}, "sites": [["B", "4a", 0, 0, 0], ["P", "4c", 0.25, 0.25, 0.25]], "relaxed_in": "r²SCAN", "starting_structure": "a measured one from the Crystallography Open Database"}, "ground_state": {"method": "r²SCAN", "program": "our DFT code", "energy_above_hull_meV_per_atom": 0, "magnetic_order": "none"}, "notes_on_the_results": {"notes": ["Aligned by the mean electrostatic potential, HSE06's valence-band top lies 0.39 eV below r²SCAN's, and its conduction-band bottom 0.13 eV above r²SCAN's, whose gap is 1.44 eV with the supercell's settings. Unless it is said below, a deep level stays put while those edges move, so its depth changes by that edge's shift.", "With r²SCAN, VASP also relaxed the states that are stable or nearly so in a larger supercell, of 128 atoms whose images lie 12.8 Å apart, and corrected them likewise. That changed their energies by −0.04 eV at +1. The results include those changes, while the structures and any other state's energy are the first cell's. Counting from the valence-band top, the first cell alone gave (+1/0) shallow, about 0.055 eV from the conduction-band bottom by a hydrogen-like model.", "The level (+1/0) is shallow: no deeper state of its electron was found by a search that began in PBEsol, and a hydrogen-like model with a calculated band mass of 0.31 free-electron masses binds it by roughly 0.055 eV.", "At a charge of +1, it has 4 B at 2.05 Å and 6 P at 2.34 to 2.37 Å."]}, "run_times": {"this_property": ["Our DFT code, r²SCAN single point (2 atoms, 7×7×7 k-mesh): 2 s on 4 vCPUs (AMD EPYC).", "Our DFT code, HSE06 single point with band energies (2 atoms, 9×9×9 k-mesh, bands at 3 k-points): 10 s on 16 vCPUs (AMD EPYC).", "Our DFT code, r²SCAN single point with band energies (2 atoms, 9×9×9 k-mesh, bands at 4 k-points): 2 s on 4 vCPUs (AMD EPYC).", "Our DFT code, r²SCAN DFPT Γ-point phonons, permittivity and Born charges with their ground state (2 atoms, 7×7×7 k-mesh, 7×7×7 k-mesh for the density and further k-points of its own for the field's response): 4 s on 4 vCPUs (AMD EPYC).", "pydefect, finite-size charge corrections, 12 runs: 2 to 3 s each on 4 vCPUs (AMD EPYC), summing to 25 s.", "Its runs, timed or not, include those on the perfect crystal, and any on an element, but not those behind its hull of competing phases."]}}